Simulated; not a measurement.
{"material": "amorphous Ge₂₄As₇Se₄₀Te₂₉", "family": "infrared chalcogenide glasses", "design": {"base": "Se", "second": "Ge", "second_percent": 24, "third": "As", "third_percent": 7, "fourth": "Te", "fourth_percent": 29}, "nominal_atomic_percent": {"As": 7.0, "Ge": 24.0, "Se": 40.0, "Te": 29.0}, "method": "One cell of this glass, which learned potentials quenched from the melt and DFT then relaxed. One cell's values scatter about the glass's. The melts were cooled under a load, which was chosen to bring six trial glasses near their measured densities. So fast a quench leaves more disorder than a real glass has, and the composition may really crystallise or unmix. VASP then calculated the cells in r²SCAN+rVV10 at one k-point, without spin. A cell counts as relaxed if no force is over 0.15 eV/Å. A learned potential proposes how the ions follow a strain or a field, and directions in which it slides are pinned. That can leave one cell's modulus a fifth too high. The moduli are Voigt's averages, an upper bound. Neighbours are counted within 0.4 Å of the sum of their covalent radii but not across four-membered rings, and their means are over the atoms. The mean bond length averages each kind of bond's median. The formation energy is from the elements' crystals and molecules, whose runs had their own cutoff and k-meshes, with no correction. The electrons' responses are plain r²SCAN's. The spectrum is of independent electrons on a finer mesh, with the empty bands raised by HSE06's shift. Tauc's line is fitted where α is 100,000 to 400,000 per cm. The index is at 1550 nm, from that spectrum alone. The index leaves out the defects' absorption, below the Tauc gap or under 0.25 eV in r²SCAN. A nearly gapless cell's index can be a fifth from the others'.", "check_against_measurements": {"summary": "Against measurements on chalcogenide films and glasses, this method's mean error, and its root-mean-square error in a change, were: density 3% low and 4% (32 cases, and 1 with no value); Young's modulus 14% low and 20% (32 cases); index 7% high and 11% (18 cases); dielectric constant κ 4% high and 24% (8 cases, and 2 with no value); Tauc gap 22% low and 29% (27 cases). Over amorphous materials of all sorts, they were 1% high and 2% for 50 bond lengths, and 1% high and 13% for 53 coordination numbers. Between like materials the Tauc gap did no better than predicting no change. There were too few cases to judge dielectric constant κ. No formation energy or thermal conductivity was compared.", "properties": {"density": {"bar": "met", "least_change_taken_as_resolved": "10%"}, "Young's modulus": {"bar": "missed, with an error in a change of 20%, against a bar of 13% and 44% for predicting no change", "least_change_taken_as_resolved": "22%"}, "refractive index": {"bar": "missed, with an error in a change of 11%, against a bar of 3.5% and 22% for predicting no change", "least_change_taken_as_resolved": "13%"}, "mean bond length": {"bar": "missed, with an error in a change of 2.7% among films, against a bar of 2% and 22% for predicting no change", "least_change_taken_as_resolved": "4%"}, "mean coordination number": {"bar": "missed, with an error in a change of 13% (15% among films), against a bar of 10% and 69% for predicting no change", "least_change_taken_as_resolved": "17%"}}, "failed": {"Tauc gap, between like materials": "an error in a change of 29%, against a bar of 9% and 24% for predicting no change"}}, "atoms_in_the_cell": {"As": 8, "Ge": 24, "Se": 40, "Te": 29}, "density_g_per_cm3": 4.641, "youngs_modulus_gpa": 17.14, "mean_coordination": 2.554, "mean_bond_length_angstrom": 2.492, "formation_energy_ev_per_atom": -0.07, "static_dielectric_constant": 13.405, "refractive_index": 3.03, "tauc_gap_ev": 1.146, "bulk_modulus_gpa": 13.3, "shear_modulus_gpa": 6.668, "electronic_dielectric_constant": 8.592, "hse06_gap_between_levels_at_gamma_ev": 1.301, "failures": [], "structure_from_the_learned_potential": {"cubic_cell_side_angstrom": 14.807, "positions_angstrom": {"As": [[12.951, 10.432, 5.589], [7.228, 6.703, 5.261], [1.867, 13.632, 1.878], [0.692, 0.362, 0.323], [4.488, 6.029, 7.433], [4.019, 12.265, 9.445], [7.208, 1.797, 9.348], [1.099, 5.527, 10.429]], "Ge": [[1.176, 9.503, 3.412], [5.455, 10.087, 12.17], [9.591, 2.074, 9.947], [3.631, 2.633, 8.64], [11.044, 8.862, 6.211], [11.862, 10.713, 8.85], [7.56, 12.93, 5.022], [13.8, 7.337, 8.024], [1.729, 3.61, 13.829], [0.668, 6.107, 5.004], [12.893, 4.597, 14.742], [0.802, 2.616, 6.179], [0.866, 14.482, 3.946], [9.26, 3.901, 4.414], [3.089, 5.888, 4.057], [9.633, 0.85, 6.58], [4.534, 7.15, 1.533], [3.046, 6.973, 12.901], [1.831, 14.344, 7.505], [12.847, 12.72, 2.54], [7.805, 0.513, 12.533], [6.936, 14.142, 2.358], [7.732, 8.625, 14.664], [10.95, 5.139, 11.889]], "Se": [[5.891, 14.547, 4.483], [1.942, 1.77, 4.253], [1.963, 4.014, 7.705], [0.869, 7.926, 1.585], [0.331, 4.456, 0.714], [1.671, 12.894, 9.361], [2.692, 1.668, 0.049], [7.706, 11.932, 2.863], [14.042, 4.202, 5.383], [3.817, 11.759, 11.836], [14.692, 0.931, 7.572], [11.624, 11.032, 3.679], [5.354, 4.317, 8.904], [8.423, 8.099, 12.418], [6.438, 7.518, 7.374], [8.449, 4.971, 6.343], [12.643, 3.583, 12.604], [9.996, 1.367, 12.179], [9.79, 13.639, 5.366], [7.543, 2.969, 3.037], [10.894, 2.432, 5.295], [10.883, 0.605, 8.579], [13.732, 9.281, 9.423], [3.533, 5.02, 1.872], [7.379, 1.467, 7.0], [3.772, 4.728, 13.28], [7.036, 11.483, 6.789], [9.939, 9.524, 8.205], [1.463, 12.9, 5.627], [9.594, 9.34, 1.202], [1.099, 7.512, 6.912], [13.293, 14.71, 3.766], [12.043, 6.73, 6.558], [12.585, 12.201, 7.157], [1.438, 13.905, 13.218], [3.978, 0.648, 7.314], [13.762, 5.382, 9.409], [3.949, 10.102, 8.354], [6.837, 6.695, 1.0], [3.177, 8.401, 0.002]], "Te": [[6.238, 2.268, 13.652], [3.153, 1.612, 10.97], [5.939, 10.431, 14.741], [4.848, 4.496, 5.321], [4.487, 11.519, 6.314], [11.733, 3.263, 1.826], [13.88, 7.574, 3.48], [0.235, 11.618, 1.553], [12.111, 7.481, 12.007], [13.171, 13.87, 10.717], [10.641, 5.61, 3.002], [11.063, 12.136, 10.868], [11.95, 7.05, 14.74], [14.4, 12.295, 12.645], [6.959, 14.236, 10.338], [7.795, 10.271, 11.07], [8.851, 1.079, 1.88], [9.111, 5.262, 13.763], [7.089, 4.372, 12.112], [4.14, 8.319, 3.858], [4.769, 7.775, 11.165], [10.212, 4.578, 9.496], [7.75, 13.157, 13.953], [5.368, 14.083, 0.265], [0.52, 7.143, 12.363], [10.86, 10.843, 14.331], [0.729, 2.857, 11.421], [9.193, 8.412, 4.446], [11.119, 13.336, 0.682]]}}, "structure_relaxed_by_dft": {"cubic_cell_side_angstrom": 14.877, "positions_angstrom": {"As": [[13.186, 10.149, 5.51], [7.233, 6.707, 5.168], [1.966, 14.006, 1.844], [0.817, 0.75, 0.334], [4.433, 6.203, 7.421], [4.046, 12.402, 9.459], [7.413, 2.109, 9.246], [1.134, 5.656, 10.6]], "Ge": [[0.872, 9.379, 3.395], [5.442, 10.255, 12.131], [9.743, 1.81, 9.935], [3.679, 2.737, 8.666], [11.112, 8.797, 6.251], [12.081, 10.729, 8.815], [7.75, 12.796, 5.037], [13.732, 7.216, 8.178], [1.927, 3.844, 13.953], [0.459, 6.058, 5.035], [12.997, 4.452, 14.84], [0.719, 2.697, 6.285], [0.899, 14.681, 3.946], [9.225, 3.732, 4.385], [2.835, 6.043, 4.077], [9.684, 0.647, 6.556], [4.809, 7.659, 1.867], [2.952, 7.332, 13.142], [1.883, 14.504, 7.499], [13.071, 12.676, 2.49], [7.647, 0.563, 12.63], [7.085, 13.99, 2.37], [7.799, 8.485, 14.537], [10.994, 4.867, 11.995]], "Se": [[6.099, 14.452, 4.506], [1.81, 1.982, 4.272], [1.917, 4.076, 7.822], [0.928, 8.022, 1.344], [0.382, 4.468, 0.742], [1.715, 13.076, 9.382], [2.916, 1.901, 0.057], [7.826, 11.753, 2.889], [13.913, 4.214, 5.663], [3.9, 12.033, 11.891], [14.739, 0.907, 7.573], [11.892, 10.915, 3.595], [5.352, 4.448, 8.874], [8.362, 8.081, 12.227], [6.454, 7.59, 7.255], [8.304, 4.868, 6.252], [12.753, 3.358, 12.744], [9.944, 1.056, 12.173], [9.982, 13.518, 5.33], [7.648, 2.793, 2.85], [10.882, 2.342, 5.375], [10.911, 0.281, 8.545], [13.655, 9.115, 9.648], [3.608, 5.463, 1.923], [7.449, 1.271, 6.981], [3.848, 5.115, 13.374], [7.166, 11.54, 6.923], [10.02, 9.835, 8.091], [1.648, 13.095, 5.577], [9.679, 9.252, 0.98], [0.829, 7.586, 6.917], [13.38, 14.642, 3.812], [11.777, 6.628, 6.987], [13.052, 12.014, 7.092], [1.452, 14.382, 13.232], [3.975, 0.807, 7.243], [13.859, 5.295, 9.613], [3.968, 10.237, 8.343], [6.923, 6.589, 0.741], [2.997, 8.816, 0.184]], "Te": [[6.31, 2.325, 13.969], [3.512, 1.79, 11.081], [5.97, 10.307, 14.7], [4.685, 4.708, 5.306], [4.635, 11.717, 6.378], [12.012, 3.162, 1.993], [13.764, 7.398, 3.48], [0.493, 11.934, 1.381], [12.097, 7.251, 12.115], [13.324, 14.034, 10.703], [10.771, 5.426, 3.139], [11.336, 12.171, 10.854], [11.861, 6.815, 14.842], [14.474, 12.706, 12.885], [6.36, 0.024, 10.415], [7.811, 10.327, 11.063], [9.033, 0.848, 1.929], [9.076, 5.205, 13.787], [7.096, 4.214, 12.124], [3.293, 8.527, 4.578], [4.466, 8.064, 11.159], [10.477, 4.285, 9.525], [7.572, 13.118, 13.783], [5.42, 14.03, 0.358], [0.426, 7.189, 12.605], [10.992, 10.834, 14.296], [0.965, 3.063, 11.572], [9.287, 8.365, 4.443], [11.171, 13.237, 0.741]]}}, "run_times": ["melt and quench on a learned NEP in LAMMPS, and an anneal on PET-MAD-S 1.6, 6 runs (99 to 101 atoms): 641 to 1,375 s each on 4 vCPUs (AMD EPYC, Intel Xeon).", "r²SCAN+rVV10 relaxation in VASP, 6 runs (99 to 101 atoms): 597 to 2,177 s each on 16 vCPUs (AMD EPYC, Intel Xeon).", "r²SCAN response to a field in VASP, 4 runs (99 to 101 atoms): 1,538 to 4,645 s each on 16 vCPUs (AMD EPYC, Intel Xeon).", "r²SCAN+rVV10 force constants in VASP, 4 runs (99 to 101 atoms): 454 to 749 s each on 16 vCPUs (AMD EPYC).", "r²SCAN+rVV10 elastic constants in VASP, 6 runs (99 to 101 atoms): 666 to 1,276 s each on 16 vCPUs (AMD EPYC, Intel Xeon).", "HSE06 levels in VASP, 4 runs (99 to 101 atoms): 193 to 246 s each on 16 vCPUs (AMD EPYC).", "r²SCAN optical spectrum in VASP, 4 runs (99 to 101 atoms): 507 to 735 s each on 16 vCPUs (AMD EPYC)."]}